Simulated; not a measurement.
{"formula": "CaIrPdSn2", "space_group": "P4/nmm", "property": "plasma frequency and Fermi velocity", "method": {"name": "r²SCAN", "program": "The DFT code and BoltzTraP2 26.3.1", "known_error": "In our tests on 28 metals, its plasma frequencies missed the measured ones by 13% in the median and were mostly too high, most of all in the magnets Fe and FeSn, at 1.7 and 2.6 times the measured."}, "notes": ["BoltzTraP2 interpolated the bands from 1507 irreducible k-points. The sums over the Fermi surface are at 300 K, without spin–orbit coupling. The plasma frequency is Drude's, unscreened. All electrons are taken to have one mean free path λ, which isn't calculated. Correlations that make electrons heavier are left out."], "values": {"plasma_frequency_eV": 4.33, "rms_fermi_velocity_1e5_m_per_s": 5.59, "resistivity_times_mean_free_path_1e-16_ohm_m2": 15.6, "lowest_plasma_frequency_eV": 3.11, "highest_plasma_frequency_eV": 4.82, "resistivity_times_mean_free_path_along_best_axis_1e-16_ohm_m2": 12.6, "resistivity_times_mean_free_path_along_worst_axis_1e-16_ohm_m2": 30.0}, "structure": {"origin_choice": 2, "cell": {"a": 4.602, "c": 10.412}, "sites": [["Ca", "2c", 0.25, 0.25, 0.2476], ["Ir", "2c", 0.25, 0.25, 0.6286], ["Pd", "2a", 0.75, 0.25, 0], ["Sn", "2b", 0.75, 0.25, 0.5], ["Sn", "2c", 0.25, 0.25, 0.8746]], "relaxed_in": "r²SCAN", "starting_structure": "a calculated one from the Open Quantum Materials Database"}, "ground_state": {"method": "r²SCAN", "program": "dft", "energy_above_hull_meV_per_atom": 23, "magnetic_order": "none"}, "notes_on_the_results": {"notes": ["The plasma frequency is 4.82 eV in the ab plane and 3.11 along c, with a root mean square of 4.33. On their own k-mesh, these sums have 0.51 states per eV and atom at the Fermi level.", "The resistivity times λ is 12.6 × 10⁻¹⁶ Ω m² in the ab plane and 30.0 along c, with a harmonic mean of 15.6."]}, "run_times": {"this_property": ["r²SCAN single point with band energies (10 atoms, 196 k-points, bands at 42 k-points): 22 s on 4 vCPUs (AMD EPYC).", "r²SCAN single point with band energies, 9 runs (10 atoms, 196 k-points): from 12 s (bands at 234 k-points) to 26 s (bands at 754 k-points) on 16 vCPUs, summing to 2.7 min.", "BoltzTraP2, band interpolation and Boltzmann transport, 5 runs (10 atoms, 8 bands): from 5 s (234 irreducible k-points) to 22 s (1,507 irreducible k-points) on 4 vCPUs (AMD EPYC), summing to 49 s.", "Together these used 48 vCPU-minutes."]}}